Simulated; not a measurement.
{"material": "amorphous SiO₂/largely crystalline HfO₂ with an oxide layer of 75% Ba and 25% V", "family": "dipole layers between amorphous silica and largely crystalline hafnia", "design": {"dopant": "V", "codopant": "Ba", "share": 75}, "added_cations_1e14_per_cm2": {"Ba": 5.44, "V": 1.81}, "method": "Learned potentials made this structure. NEP89 quenched the two films, and PET-MAD relaxed them, and then, with every mass set to 25 u, melted the middle of the stack at 5000 K, held it at 3200 K for 4.5 ps, cooled it to 1400 K in 9 ps and then to 100 K, and relaxed it. r²SCAN at 500 eV (PAW, Γ point, dipole correction) then relaxed it for up to 12 steps, towards 0.12 eV/Å. Atoms tagged 0 stayed where the potentials put them, and those tagged 2 moved as one body. The undoped stacks' and crystalline oxides' values were calculated beforehand in the DFT code, with the same PAW files. A threshold shift is the vacuum step of a blank, which is the same stack with a layer of HfO₂, less this stack's.", "check_against_measurements": "This method missed its check: for six elements, differences between mean shifts were 0.32 V off, where 0.25 was allowed and predicting no change gives 0.44. That supports a large change's direction, and not its size. The other quantities are unchecked. No measured shift was compared for Ba. No measured shift was compared for V.", "limits": "There is no silicon channel, gate metal or fixed charge, and the layer was put at the interface by hand. The potentials have no explicit long-range electrostatics. PET-MAD's energies favour large dipoles more than r²SCAN's do, so it probably exaggerates differences between layers. The slab's free faces can set its gap. The melt's height is fixed by an assumed volume for each oxide, which the added thickness mostly repeats.", "note": "This is one small glass. Its step scatters from glass to glass by 0.6 to 1.2 V, depending on the layer, so only the mean of many is a prediction. A state's shares are as the DFT code divides it among the atoms, and another division would give other shares.", "zero_of_the_shifts": "The blank only adds HfO₂ to HfO₂, which should shift nothing, yet its vacuum step lies 0.26 ± 0.05 V from that of the stack with no layer, for an unknown cause. So the zero of these shifts is unsure by about that much, and those from the blank were mostly more negative than the measured ones.", "threshold_shift_of_all_cells_V": {"mean": -1.229, "standard_error": 0.091, "cells": 128, "mean_from_the_stack_with_no_layer": -0.965}, "r2SCAN": {"vacuum_step_hafnia_less_silica_eV": -0.181, "slab_gap_eV": 2.355, "highest_filled_state_shares": {"O": 0.94, "Si": 0.0, "Hf": 0.05, "Ba": 0.01, "V": 0.0}, "lowest_empty_state_shares": {"O": 0.28, "Si": 0.01, "Hf": 0.01, "Ba": 0.01, "V": 0.69}, "threshold_shift_V": -1.659, "largest_force_left_eV_per_angstrom": 0.109, "dopants": {"Ba": {"effective_coordination_number": 5.24, "oxygen_bond_angstrom": 2.675, "share_of_its_oxygens_on_Si": 0.5, "share_of_its_oxygens_on_Hf": 0.57}, "V": {"effective_coordination_number": 3.63, "oxygen_bond_angstrom": 1.696, "share_of_its_oxygens_on_Si": 0.5, "share_of_its_oxygens_on_Hf": 0.12}}, "Si_O_Si_bridges": 40, "oxygens_on_one_Si": 16, "O_O_bonds": 0}, "structure_from_the_learned_potentials": {"cell_angstrom": [10.5, 10.5, 30.0], "elements": "O Si O Si O O Si Si O Si O Si O O O O Si O O O O Si Si O O O Si O O O O O Si O O O O Si O O O O Si O O Si Si Si O O O Si O O Si O O O O O O Si Si O O O O O Si Si Si Si O Hf O O Hf O O O Hf Hf O O O Hf O Hf O Hf O O Hf O O O O Hf O O O O O Hf Hf O O Hf Hf O O Hf Hf O Hf O O Hf O O O O O O O O Hf O Hf O Hf O O O O O O Hf O O O Hf Hf Hf Ba O O Ba O O Ba O O O V Ba O O O Ba V O Ba", "tags": "0011100001111100010101111001100101010111011010111111001101100000000000111122222221121211112122221211111121212222222221211112222111221212111121111111111111111111111", "positions_angstrom": [[10.264, 2.8, 5.508], [2.263, 7.018, 7.052], [8.775, 6.963, 16.536], [9.128, 1.083, 10.718], [4.194, 5.142, 13.318], [3.798, 2.827, 8.297], [10.419, 5.594, 7.548], [8.931, 3.667, 6.016], [3.517, 6.931, 6.049], [7.166, 7.882, 13.591], [5.903, 10.4, 10.935], [4.413, 2.496, 9.757], [4.923, 3.41, 16.522], [8.074, 0.458, 9.666], [2.628, 7.058, 8.633], [5.298, 7.05, 7.873], [6.586, 6.3, 8.465], [8.668, 1.287, 12.24], [7.691, 7.498, 8.53], [8.835, 6.284, 10.592], [1.378, 5.684, 6.869], [3.721, 0.127, 14.233], [3.716, 2.331, 16.11], [4.26, 3.726, 10.775], [0.071, 0.319, 10.819], [4.754, 1.205, 6.356], [3.985, 2.627, 6.693], [5.993, 2.106, 9.522], [6.235, 1.803, 13.518], [5.816, 10.239, 8.326], [1.142, 0.468, 6.138], [6.138, 7.188, 14.575], [9.658, 3.0, 8.578], [3.869, 10.42, 12.612], [2.437, 2.69, 6.144], [6.931, 7.36, 12.046], [10.167, 6.987, 8.324], [8.3, 6.022, 17.753], [8.76, 7.615, 13.998], [7.466, 4.733, 12.222], [7.506, 3.908, 5.23], [3.85, 8.965, 10.298], [6.465, 0.548, 9.561], [3.308, 9.922, 7.448], [2.502, 9.677, 14.634], [5.055, 7.336, 6.286], [0.438, 9.481, 9.953], [9.038, 7.372, 9.402], [6.356, 5.779, 9.976], [9.359, 2.581, 10.103], [9.481, 8.787, 9.97], [9.605, 6.678, 15.117], [1.452, 8.335, 6.544], [1.031, 9.946, 8.544], [2.828, 7.72, 10.126], [3.681, 1.135, 10.304], [5.306, 8.948, 6.062], [1.42, 8.409, 10.659], [3.526, 1.741, 14.589], [5.923, 6.235, 5.42], [10.247, 4.506, 8.73], [1.723, 9.815, 7.123], [6.281, 4.722, 5.992], [6.855, 5.044, 7.481], [4.933, 3.802, 6.064], [8.547, 2.899, 7.399], [9.44, 5.187, 6.326], [0.447, 2.175, 7.993], [0.943, 2.064, 6.423], [4.836, 10.209, 7.02], [4.282, 10.323, 11.081], [7.321, 5.986, 11.285], [0.563, 7.345, 15.269], [7.341, 8.909, 19.387], [0.45, 6.338, 24.706], [0.445, 8.78, 24.768], [9.2, 2.392, 24.345], [2.196, 6.388, 22.748], [3.946, 6.337, 24.705], [2.197, 1.14, 22.764], [2.196, 7.634, 24.337], [5.376, 10.234, 16.958], [5.523, 4.814, 18.828], [9.197, 9.112, 22.955], [2.438, 7.808, 20.06], [5.699, 2.392, 24.345], [3.938, 0.13, 21.108], [5.786, 1.137, 20.643], [5.502, 7.955, 20.175], [2.271, 5.947, 20.501], [5.694, 6.392, 22.747], [2.564, 5.388, 18.632], [0.449, 4.975, 23.23], [2.197, 3.858, 22.948], [7.448, 8.78, 24.77], [0.448, 3.537, 24.764], [5.662, 10.267, 19.148], [9.197, 7.636, 24.338], [7.366, 10.3, 21.104], [7.261, 9.336, 17.344], [8.81, 2.217, 18.016], [5.146, 2.384, 19.246], [4.032, 5.227, 21.1], [9.161, 6.235, 20.613], [3.947, 10.227, 23.246], [9.658, 5.795, 18.671], [9.2, 6.388, 22.751], [3.777, 3.768, 18.428], [7.449, 10.228, 23.248], [5.699, 3.863, 22.95], [7.449, 1.095, 24.723], [2.198, 2.39, 24.346], [0.447, 10.227, 23.246], [9.201, 3.858, 22.946], [7.451, 4.974, 23.227], [0.451, 1.093, 24.722], [3.946, 8.778, 24.766], [9.202, 1.078, 20.53], [3.949, 1.092, 24.721], [8.944, 10.273, 18.992], [3.903, 1.053, 17.067], [10.263, 10.309, 16.443], [2.652, 2.882, 19.783], [5.699, 9.116, 22.958], [7.451, 3.537, 24.76], [5.698, 1.144, 22.764], [5.697, 7.634, 24.337], [7.163, 9.528, 13.396], [8.557, 0.485, 17.063], [0.35, 10.445, 21.188], [3.947, 4.974, 23.229], [2.196, 9.113, 22.955], [7.49, 5.227, 21.091], [9.198, 1.139, 22.765], [7.719, 4.609, 17.262], [7.446, 6.34, 24.701], [1.951, 4.352, 12.158], [1.918, 1.2, 20.569], [0.436, 5.339, 21.061], [4.116, 8.732, 17.578], [3.947, 3.535, 24.762], [6.887, 2.986, 18.261], [3.8, 9.17, 19.51], [5.78, 6.009, 20.377], [0.11, 9.715, 14.061], [9.465, 5.14, 14.698], [3.263, 6.538, 11.116], [0.548, 8.622, 18.066], [6.627, 1.422, 17.03], [8.984, 8.101, 20.341], [9.942, 4.184, 12.433], [5.031, 10.034, 15.0], [7.343, 6.801, 18.837], [2.519, 3.216, 16.757], [7.458, 0.753, 13.525], [3.561, 7.388, 15.236], [0.184, 2.275, 20.176], [8.362, 0.977, 14.925], [7.466, 2.293, 20.222], [0.364, 3.606, 17.939], [3.453, 4.914, 11.862], [2.243, 10.399, 19.125], [6.549, 4.452, 14.648]]}, "structure_after_r2SCAN": {"cell_angstrom": [10.5, 10.5, 30.0], "elements": "O Si O Si O O Si Si O Si O Si O O O O Si O O O O Si Si O O O Si O O O O O Si O O O O Si O O O O Si O O Si Si Si O O O Si O O Si O O O O O O Si Si O O O O O Si Si Si Si O Hf O O Hf O O O Hf Hf O O O Hf O Hf O Hf O O Hf O O O O Hf O O O O O Hf Hf O O Hf Hf O O Hf Hf O Hf O O Hf O O O O O O O O Hf O Hf O Hf O O O O O O Hf O O O Hf Hf Hf Ba O O Ba O O Ba O O O V Ba O O O Ba V O Ba", "tags": "0011100001111100010101111001100101010111011010111111001101100000000000111122222221121211112122221211111121212222222221211112222111221212111121111111111111111111111", "positions_angstrom": [[10.264, 2.8, 5.508], [2.263, 7.018, 7.052], [8.32, 6.646, 16.628], [9.076, 1.04, 10.677], [3.676, 4.908, 13.324], [3.798, 2.827, 8.297], [10.419, 5.594, 7.548], [8.931, 3.667, 6.016], [3.517, 6.931, 6.049], [6.866, 7.65, 13.618], [5.897, 10.36, 10.938], [4.375, 2.443, 9.756], [4.492, 3.012, 16.507], [8.059, 0.421, 9.585], [2.628, 7.058, 8.633], [5.298, 7.05, 7.873], [6.586, 6.3, 8.465], [8.494, 1.121, 12.174], [7.691, 7.498, 8.53], [8.795, 6.288, 10.61], [1.378, 5.684, 6.869], [3.334, -0.152, 14.068], [3.272, 1.975, 16.044], [4.114, 3.638, 10.801], [0.044, 0.331, 10.796], [4.754, 1.205, 6.356], [3.985, 2.627, 6.693], [5.971, 2.095, 9.574], [5.935, 1.58, 13.349], [5.816, 10.239, 8.326], [1.142, 0.468, 6.138], [5.747, 6.926, 14.471], [9.658, 3.0, 8.578], [3.729, 10.272, 12.492], [2.437, 2.69, 6.144], [6.774, 7.248, 12.027], [10.167, 6.987, 8.324], [7.626, 5.653, 17.705], [8.41, 7.235, 14.082], [7.426, 4.651, 12.207], [7.506, 3.908, 5.23], [3.92, 8.871, 10.207], [6.451, 0.538, 9.568], [3.308, 9.922, 7.448], [2.042, 9.432, 14.246], [5.055, 7.336, 6.286], [0.445, 9.485, 9.96], [9.034, 7.355, 9.413], [6.351, 5.714, 9.944], [9.316, 2.551, 10.093], [9.502, 8.762, 9.995], [9.227, 6.363, 15.264], [1.452, 8.335, 6.544], [1.031, 9.946, 8.544], [2.824, 7.691, 10.122], [3.676, 1.042, 10.221], [5.306, 8.948, 6.062], [1.454, 8.436, 10.658], [3.173, 1.452, 14.486], [5.923, 6.235, 5.42], [10.247, 4.506, 8.73], [1.723, 9.815, 7.123], [6.281, 4.722, 5.992], [6.855, 5.044, 7.481], [4.933, 3.802, 6.064], [8.547, 2.899, 7.399], [9.44, 5.187, 6.326], [0.447, 2.175, 7.993], [0.943, 2.064, 6.423], [4.836, 10.209, 7.02], [4.264, 10.235, 11.013], [7.294, 5.914, 11.27], [0.16, 7.079, 15.426], [6.736, 8.567, 19.304], [-0.213, 5.993, 24.641], [-0.218, 8.435, 24.703], [8.537, 2.047, 24.28], [1.533, 6.042, 22.683], [3.283, 5.992, 24.64], [1.534, 0.795, 22.699], [1.533, 7.288, 24.272], [4.801, 9.819, 16.882], [4.818, 4.524, 18.764], [8.534, 8.767, 22.89], [1.868, 7.442, 19.992], [5.036, 2.047, 24.28], [3.307, -0.216, 21.026], [5.172, 0.81, 20.542], [4.9, 7.646, 20.13], [1.615, 5.599, 20.46], [5.031, 6.046, 22.682], [1.834, 4.988, 18.602], [-0.214, 4.629, 23.165], [1.534, 3.513, 22.883], [6.785, 8.435, 24.705], [-0.215, 3.191, 24.699], [5.047, 9.938, 19.051], [8.534, 7.291, 24.273], [6.732, 9.943, 21.037], [6.686, 8.952, 17.27], [8.127, 2.012, 17.686], [4.529, 2.05, 19.139], [3.373, 4.876, 21.035], [8.505, 5.852, 20.555], [3.284, 9.881, 23.181], [8.865, 5.179, 18.669], [8.537, 6.043, 22.686], [3.131, 3.43, 18.401], [6.786, 9.883, 23.183], [5.036, 3.517, 22.886], [6.786, 0.749, 24.658], [1.535, 2.045, 24.281], [-0.216, 9.881, 23.182], [8.538, 3.513, 22.881], [6.788, 4.629, 23.162], [-0.212, 0.748, 24.657], [3.282, 8.433, 24.701], [8.56, 0.733, 20.516], [3.286, 0.747, 24.656], [8.289, 10.022, 18.907], [3.318, 0.65, 16.942], [9.673, 9.981, 16.39], [2.034, 2.506, 19.743], [5.036, 8.771, 22.893], [6.788, 3.192, 24.696], [5.035, 0.799, 22.699], [5.034, 7.289, 24.272], [6.978, 9.315, 13.531], [7.96, 0.172, 16.983], [-0.29, 10.08, 21.116], [3.284, 4.629, 23.164], [1.533, 8.768, 22.89], [6.808, 4.892, 21.033], [8.535, 0.794, 22.7], [6.908, 4.383, 17.048], [6.783, 5.994, 24.636], [1.584, 4.352, 11.78], [1.283, 0.823, 20.494], [-0.225, 4.995, 21.005], [3.513, 8.346, 17.509], [3.284, 3.19, 24.697], [6.197, 2.652, 18.012], [3.202, 8.824, 19.445], [5.117, 5.69, 20.319], [-0.38, 9.379, 14.071], [9.196, 4.8, 14.917], [3.204, 6.489, 11.118], [-0.093, 8.317, 18.129], [6.016, 0.984, 16.861], [8.436, 7.719, 20.148], [9.747, 3.827, 12.719], [4.515, 9.618, 14.913], [6.674, 6.471, 18.761], [2.06, 2.9, 16.613], [7.197, 0.577, 13.422], [3.053, 7.158, 15.129], [-0.458, 1.855, 19.981], [8.015, 0.955, 14.819], [6.863, 1.901, 20.023], [-0.215, 3.215, 17.754], [3.15, 4.815, 11.76], [1.638, 10.045, 19.039], [6.075, 4.213, 14.486]]}, "run_times": ["melt and quench of 2 cells with the learned potential PET-MAD, 64 runs (163 atoms): 2,195 to 5,053 s each on 4 vCPUs (AMD EPYC, Intel Xeon).", "r²SCAN relaxation, 128 runs (163 atoms): 127 to 901 s each on 16 vCPUs (AMD EPYC, Intel Xeon).", "HSE06 single point, 4 runs (163 atoms): 440 to 866 s each on 16 vCPUs (AMD EPYC, Intel Xeon)."]}